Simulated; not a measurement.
{"formula": "Sr11In3Ga4", "space_group": "Fm-3m", "property": "a calculation that gave no result", "of": {"calculation": "the vibrations' shifts with pressure"}, "method": {"name": "the vibrations' shifts with pressure, for the crystal as relaxed in r²SCAN", "program": "dft"}, "caution": "The crystal's structure or ground state is in some doubt; see the notes after the results.", "structure": {"cell": {"a": 17.367}, "sites": [["Sr", "4a", 0, 0, 0], ["Sr", "4b", 0.5, 0.5, 0.5], ["Sr", "32f", 0.3667, 0.3667, 0.3667], ["Sr", "48h", 0, 0.1693, 0.1693], ["In", "24e", 0.2809, 0, 0], ["Ga", "32f", 0.1947, 0.1947, 0.1947]], "relaxed_in": "r²SCAN", "starting_structure": "a calculated one from the Materials Project"}, "ground_state": {"method": "r²SCAN", "program": "dft", "energy_above_hull_meV_per_atom": 5, "magnetic_order": "antiferromagnetic"}, "notes_on_the_results": {"notes": ["The force constants of the relaxed, squeezed and stretched cells couldn't all be had. The electrons changed their state as the atoms were moved, so the forces give no frequencies.", "The remaining notes are on the crystal's structure and ground state.", "DFT often gives a metal weak moments that the real one lacks, so this one's may not be real."]}, "run_times": {"this_calculation": ["r²SCAN relaxation in a fixed cell, 5 runs (72 atoms, 36 k-points, spin-polarised): from 5.7 min (1 step) to 9.6 min (3 steps) on 16 vCPUs (AMD EPYC), summing to 40 min.", "r²SCAN finite-difference Γ-point phonons with their ground state, stopped by an error (72 atoms, 36 k-points, spin-polarised): 97 min on 32 vCPUs (AMD EPYC).", "Together these used 62 vCPU-hours."]}}